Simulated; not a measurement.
{"formula": "Gd3Al5O12", "space_group": "Ia-3d", "property": "core-level binding energy in X-ray photoemission", "of": {"line": "O 1s"}, "method": {"name": "HSE06 without the valence electrons' spin–orbit coupling, with a core electron taken out of one atom in a supercell of 80 atoms, and the valence electrons relaxed (ΔSCF)", "program": "dft", "known_error": "In our tests without moments, this calculation in HSE06 missed 25 measured lines of B to Ti by 0.45 eV on average, mostly on the low side."}, "notes": ["The spins were started in the crystal's antiferromagnetic order.", "Counted from the valence band's top, an energy tells as much of that top as of the atom's charge, and a spectrum that is counted from the Fermi level would lie higher.", "The energies are the calculation's own, with no measured line to set their scale. In the supercell, the DFT code's search for a lower state of the electrons was off. Satellites, vibrations and surfaces are left out.", "The remaining notes are on the crystal's structure and ground state.", "The gap in r²SCAN is typically 20 to 30% too narrow, by our tests.", "r²SCAN can choose the wrong magnetic order, or give one to a crystal that really has none."], "caution": "The crystal's structure or ground state is in some doubt; see the notes after the results.", "values": {"binding_energy_from_the_valence_band_top_eV": 526.55, "counted_from": "the valence band's top"}, "structure": {"cell": {"a": 12.107}, "sites": [["Gd", "24c", 0.125, 0, 0.25], ["Al", "16a", 0, 0, 0], ["Al", "24d", 0.375, 0, 0.25], ["O", "96h", 0.0317, 0.049, 0.6483]], "relaxed_in": "r²SCAN", "starting_structure": "a calculated one from the Materials Project"}, "ground_state": {"method": "r²SCAN", "program": "dft", "energy_above_hull_meV_per_atom": 0, "magnetic_order": "antiferromagnetic", "kind_of_order_is_decided_in_this_method": false}, "notes_on_the_results": {"notes": ["The same calculation in plain r²SCAN gives 528.06 eV. Part of that difference is the core's own, and alike in all of the element's crystals.", "The hole leaves the supercell charged. The DFT code adds 0.56 eV for its periodic images, with the electrons' permittivity of 3.9 that it gives in PBEsol.", "The remaining notes are on the crystal's structure and ground state.", "The magnetic order is undecided, since the lowest states are too close to rank with confidence.", "The gap depends on the order: in r²SCAN and on the same k-points, another state, with a net moment of 7.0 μB per formula unit, has a gap that is 0.13 eV narrower."]}, "run_times": {"this_property": ["HSE06 single point (80 atoms, 2×2×2 k-mesh, spin-polarised): 1.9 min on 16 vCPUs (AMD EPYC).", "PBEsol DFPT permittivity and Born charges with their ground state (80 atoms, 3×3×3 k-mesh, further k-points of its own for the field's response, spin-polarised): 3.2 min on 16 vCPUs (AMD EPYC).", "pydefect, image-charge correction: 3 s on 4 vCPUs (AMD EPYC).", "HSE06 ΔSCF core-level binding energy from a ground state and a core-hole run (80 atoms, 2×2×2 k-mesh, spin-polarised): 35 min on 32 vCPUs (Intel Xeon).", "r²SCAN single point (80 atoms, 2×2×2 k-mesh, spin-polarised): 23 s on 16 vCPUs (AMD EPYC).", "r²SCAN ΔSCF core-level binding energy from a ground state and a core-hole run (80 atoms, 2×2×2 k-mesh, spin-polarised): 3.0 min on 16 vCPUs (AMD EPYC).", "Together these used 21 vCPU-hours."]}}